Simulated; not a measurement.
{"formula": "Sc4InC2S", "space_group": "P-6m2", "property": "electric field gradients and quadrupole couplings", "method": {"name": "r²SCAN", "program": "dft", "known_error": "In our tests on 74 crystals, 83 quadrupole couplings of various elements lay typically 10% from the measured ones, and within 25% four times in five, though small ones can be far off."}, "notes": ["The gradients are for atoms at rest. Vzz is the tensor's principal value of largest size. A coupling is the size of eQVzz/h, for the isotope's tabulated quadrupole moment Q (Stone, IAEA, INDC(NDS)-0833, 2021). A site's number counts its element's sites in the structure's order.", "Spin–orbit coupling is left out, which can move the gradients at and beside In. In our tests it moved some heavy elements' by next to nothing, and Bi's in Bi₂Se₃ by over half."], "caution": "Some of these results are doubtful; see the notes after them.", "structure": {"cell": {"a": 3.4, "c": 13.617}, "sites": [["Sc", "2g", 0, 0, 0.3701], ["Sc", "2h", "1/3", "2/3", 0.1908], ["In", "1a", 0, 0, 0], ["C", "2i", "2/3", "1/3", 0.2791], ["S", "1d", "1/3", "2/3", 0.5]], "relaxed_in": "r²SCAN", "starting_structure": "a calculated one from the Open Quantum Materials Database"}, "values": {"sites": {"Sc1": {"Vzz_1e21_V_per_m2": -0.01}, "Sc2": {"Vzz_1e21_V_per_m2": 1.42, "asymmetry": 0.0, "isotope": "45Sc", "quadrupole_coupling_size_MHz": 7.56, "highest_NQR_line_MHz": 1.62}, "In": {"Vzz_1e21_V_per_m2": -33.0, "asymmetry": 0.0, "Vzz_axis": "along c", "isotope": "115In", "quadrupole_coupling_size_MHz": 616, "highest_NQR_line_MHz": 103}, "C": {"Vzz_1e21_V_per_m2": 0.41, "asymmetry": 0.0}, "S": {"Vzz_1e21_V_per_m2": 2.43, "asymmetry": 0.0, "isotope": "33S", "quadrupole_coupling_size_MHz": 4.08, "highest_NQR_line_MHz": 2.04}}}, "ground_state": {"method": "r²SCAN", "program": "dft", "energy_above_hull_meV_per_atom": 12, "magnetic_order": "none"}, "notes_on_the_results": {"notes": ["By Löwdin's projections, In's p orbital along the axis of Vzz holds 1.18 electrons, and the two across it 0.59 each on average. These counts move charge from anions to cations, so they compare only between sites with like neighbours, and to about 0.03 electron. In our tests such counts followed large changes of a gradient, but not always those of about 10%.", "At Sc1, Sc2, C and S, a coarser mesh of k-points may change the gradient by up to a quarter, or by 0.04 × 10²¹ V/m² where it is small.", "At Sc1 the asymmetry comes out as 0.00, and 45Sc's coupling and highest NQR line as 0.031 and 0.007 MHz. Only Vzz is given as a value, and it shows only that the gradient is near zero, since in a metal so small a one may be mostly the k-mesh's noise."]}, "run_times": {"this_property": ["r²SCAN single point with electric field gradients (8 atoms, 3,456 k-points): 15 s on 16 vCPUs (AMD EPYC).", "r²SCAN single point with electric field gradients (8 atoms, 1,805 k-points): 26 s on 4 vCPUs (AMD EPYC).", "r²SCAN single point (8 atoms, 900 k-points): 22 s on 4 vCPUs (AMD EPYC).", "Together these used 7.2 vCPU-minutes."]}}